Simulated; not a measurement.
{"formula": "Y3Al5O12", "space_group": "Ia-3d", "property": "a dopant's or impurity's charge states, levels and formation energy", "of": {"defect": "Re on Al's site", "site": ["Al", "16a", 0, 0, 0]}, "series": ["Guests on Al's site in Y3Al5O12 (Ia-3d)", "Re on Al's site in different crystals"], "results": {"r²SCAN": {"method": {"name": "r²SCAN supercell at one k-point, searched from several starting structures in PBEsol, corrected for its size, and set against HSE06's band edges, with the energies of the states that are stable or nearly so from a larger supercell of 160 atoms", "program": "VASP 6.6.1 for the supercells and the alignment of the band edges, and our DFT code for the host's permittivities, gap in HSE06 and competing phases, with our own scripts for the search, the relaxations and the size correction", "known_error": "As it's run here, against 33 measured levels of 4d and 5d metals on a site (21 in Si or Ge), this method was 0.18 eV off on average, or 14% of the gap (35% at worst), and mostly too high, where guessing mid-gap is 26% off. Any that it didn't find in the gap (5) count as at its edge. That passed our mark. The tests of the method as it's run here weren't blind: the calculation, and our rules for which values count, were refined after results on those cases had been seen, though nothing was fitted to them. Formation energies were checked only for 8 interstitial 3d metals in Si, and were 0.43 eV (16%) from measured ones on average, and mostly too low.", "formation_energies": "They are VASP's, all lowered by 0.34 eV, which is our DFT code's difference from it on single points at a charge of +1, each with its own elements. That is because VASP's PAW files here are lighter. At a charge of +4 the shifted energy still lies about 0.46 eV above our DFT code's. The codes' difference can change with the guest's valence and bonds, so at another charge most of that shift may not apply."}, "values": {"host_band_gap_in_HSE06_eV": 6.25, "stable_charges": [4, 3, 2, 1, 0, -1, -2], "transition_levels": [{"charges": "+4/+3", "above_valence_band_eV": 0.65, "below_conduction_band_eV": 5.6}, {"charges": "+3/+2", "above_valence_band_eV": 1.48, "below_conduction_band_eV": 4.77}, {"charges": "+2/+1", "above_valence_band_eV": 2.2, "below_conduction_band_eV": 4.05}, {"charges": "+1/0", "above_valence_band_eV": 4.91, "below_conduction_band_eV": 1.34}, {"charges": "0/-1", "above_valence_band_eV": 5.47, "below_conduction_band_eV": 0.78}, {"charges": "-1/-2", "above_valence_band_eV": 5.66, "below_conduction_band_eV": 0.6}], "formation_energy_with_fermi_level_at_valence_band_top_eV": {"+4": -6.75, "+3": -6.09, "+2": -4.61, "+1": -2.41, "0": 2.5, "-1": 7.97, "-2": 13.63}, "formation_energy_with_fermi_level_in_mid_gap_eV": 0.72, "growth_for_these_energies": {"favours_the_defect": "most", "chemical_potentials_from_elements_at_0_K_eV": {"Re": 0.0, "Al": -4.69}, "in_equilibrium_with": ["elemental Re", "solid ReO₂ from the Materials Project", "solid Y₅Re₂O₁₂ from the Materials Project"]}, "unpaired_electrons": {"+4": 0, "+3": 1, "+2": 2, "+1": 3, "0": 2, "-1": 1, "-2": 0}, "capture_of_a_carrier": {"charge_before": 2, "captures": "electron", "zero_phonon_line_eV": 4.05, "relaxation_energy_eV": 0.96, "mean_phonon_energy_meV": 89, "huang_rhys_factor": 10.7, "classical_barrier_to_nonradiative_capture_eV": 2.5, "emission_peak_if_radiative_eV": 3.09, "emission_width_at_300_K_eV": 0.71}}, "bader_charges": {"method": "Bader's partition of r²SCAN's density in our DFT code, on VASP's structures and spins, in units of e. They are usually much smaller than formal charges.", "by_the_cell's_charge": {"+4": {"guest": 3.16, "atom_that_it_replaces": 2.61, "nearest_neighbours": [{"element": "O", "count": 6, "mean_charge": -1.27, "in_the_perfect_crystal": -1.64}]}, "+3": {"guest": 2.91, "atom_that_it_replaces": 2.61, "nearest_neighbours": [{"element": "O", "count": 6, "mean_charge": -1.34, "in_the_perfect_crystal": -1.64}]}, "+2": {"guest": 2.62, "atom_that_it_replaces": 2.61, "nearest_neighbours": [{"element": "O", "count": 6, "mean_charge": -1.41, "in_the_perfect_crystal": -1.64}]}, "+1": {"guest": 2.27, "atom_that_it_replaces": 2.61, "nearest_neighbours": [{"element": "O", "count": 6, "mean_charge": -1.47, "in_the_perfect_crystal": -1.64}]}, "0": {"guest": 1.78, "atom_that_it_replaces": 2.61, "nearest_neighbours": [{"element": "O", "count": 6, "mean_charge": -1.5, "in_the_perfect_crystal": -1.64}]}, "−1": {"guest": 1.4, "atom_that_it_replaces": 2.61, "nearest_neighbours": [{"element": "O", "count": 6, "mean_charge": -1.51, "in_the_perfect_crystal": -1.64}]}, "−2": {"guest": 0.99, "atom_that_it_replaces": 2.61, "nearest_neighbours": [{"element": "O", "count": 6, "mean_charge": -1.52, "in_the_perfect_crystal": -1.64}]}}}, "second_code": {"method": "Our DFT code repeated the stable states in r²SCAN as single points on VASP's structures and spins, with its own PAW files and its own energies of the elements. It then searched each for a lower electronic state, with the spin free and the atoms held. The structures, the band edges, any change in a larger supercell and any hydrogen-like estimate are taken from the first calculation, so those aren't checked.", "levels_above_valence_band": {"(+4/+3)": {"VASP_eV": 0.65, "dft_eV": 0.81, "difference_as_percent_of_the_gap": 2.5}, "(+3/+2)": {"VASP_eV": 1.48, "dft_eV": 1.65, "difference_as_percent_of_the_gap": 2.6}, "(+2/+1)": {"VASP_eV": 2.2, "dft_eV": 2.35, "difference_as_percent_of_the_gap": 2.3}, "(+1/0)": {"VASP_eV": 4.91, "dft_eV": 5.03, "difference_as_percent_of_the_gap": 1.8}, "(0/−1)": {"VASP_eV": 5.47, "dft_eV": 5.51, "difference_as_percent_of_the_gap": 0.6}, "(−1/−2)": {"VASP_eV": 5.66, "dft_eV": 5.7, "difference_as_percent_of_the_gap": 0.6}}, "formation_energy_from_the_elements_in_mid_gap": {"VASP_eV": 5.74, "dft_eV": 5.4, "difference_as_percent": -5.9}, "search_by_charge": {"+4": "It found no state more than 0.05 eV lower.", "+3": "It found no state more than 0.05 eV lower.", "+2": "It found no state more than 0.05 eV lower.", "+1": "It found no state more than 0.05 eV lower.", "0": "It found no state more than 0.05 eV lower.", "−1": "It found no state more than 0.05 eV lower.", "−2": "It found no state more than 0.05 eV lower."}}, "g0w0": {"method": "Our DFT code ran G₀W₀ from r²SCAN, without spin–orbit coupling, on the host's own cell, with a k-mesh of 2×2×2, and on the defect's closed shells, with the supercell's 80 sites and one k-point. A closed shell's quasiparticle gives the level with the atoms held, and our own code corrects that for the cell's size, taking its charge as a point. VASP's energy of the relaxation that follows is added where an electron leaves, and subtracted where one arrives. A level that takes several electrons at once is the mean of its steps. These levels weren't converged in the cell's size or checked against measurements, and a d or f level can depend strongly on the functional from which G₀W₀ starts.", "host's_gap_eV": 7.38, "levels": {"(+4/+3)": {"r²SCAN's_level_as_percent_of_HSE06's_gap": 10, "G₀W₀'s_level_above_its_valence_band_eV": 0.84, "as_percent_of_its_gap": 11, "steps": [{"from_charge": 4, "to_charge": 3, "G₀W₀'s_level_with_the_atoms_held_eV": 1.64, "r²SCAN's_relaxation_energy_eV": 0.79, "change_in_a_larger_supercell_eV": -0.01}]}, "(−1/−2)": {"r²SCAN's_level_as_percent_of_HSE06's_gap": 90, "G₀W₀'s_level_above_its_valence_band_eV": 6.23, "as_percent_of_its_gap": 84, "steps": [{"from_charge": -2, "to_charge": -1, "G₀W₀'s_level_with_the_atoms_held_eV": 5.18, "r²SCAN's_relaxation_energy_eV": 1.02, "change_in_a_larger_supercell_eV": 0.02}]}}}}, "HSE06": {"method": {"name": "HSE06 supercell at one k-point, with the atoms relaxed from where r²SCAN left them after a search in PBEsol, and corrected for its size, with r²SCAN's changes of energy in a larger supercell of 160 atoms", "program": "Our DFT code, after the semilocal runs in VASP 6.6.1, with our own scripts for the search, the relaxations and the size correction", "known_error": "As it's run here, against 33 measured levels of 4d and 5d metals on a site (21 in Si or Ge), this method was 0.12 eV off on average, or 10% of the gap (32% at worst), and mostly too high, where guessing mid-gap is 26% off. Any that it didn't find in the gap (6) count as at its edge. That passed our mark. The tests of the method as it's run here weren't blind: the calculation, and our rules for which values count, were refined after results on those cases had been seen, though nothing was fitted to them."}, "values": {"host_band_gap_eV": 6.28, "stable_charges": [4, 3, 2, 1, 0, -1, -2], "transition_levels": [{"charges": "+4/+3", "above_valence_band_eV": 0.41, "below_conduction_band_eV": 5.87}, {"charges": "+3/+2", "above_valence_band_eV": 1.38, "below_conduction_band_eV": 4.9}, {"charges": "+2/+1", "above_valence_band_eV": 2.14, "below_conduction_band_eV": 4.14}, {"charges": "+1/0", "above_valence_band_eV": 4.93, "below_conduction_band_eV": 1.35}, {"charges": "0/-1", "above_valence_band_eV": 5.64, "below_conduction_band_eV": 0.65}, {"charges": "-1/-2", "above_valence_band_eV": 5.69, "below_conduction_band_eV": 0.6}], "capture_of_a_carrier": {"charge_before": 2, "captures": "electron", "zero_phonon_line_eV": 4.14, "relaxation_energy_eV": 1.02, "mean_phonon_energy_meV": 92, "huang_rhys_factor": 11.1, "classical_barrier_to_nonradiative_capture_eV": 2.37, "emission_peak_if_radiative_eV": 3.12, "emission_width_at_300_K_eV": 0.74}}}, "DD-RSH-CAM": {"method": {"name": "DD-RSH-CAM supercell at one k-point, with the atoms relaxed from where r²SCAN left them after a search in PBEsol, and corrected for its size, with r²SCAN's changes of energy in a larger supercell of 160 atoms", "program": "Our DFT code, after the semilocal runs in VASP 6.6.1, with our own scripts for the search, the relaxations and the size correction", "known_error": "As it's run here, against 31 measured levels of 4d and 5d metals on a site (21 in Si or Ge), this method was 0.17 eV off on average, or 13% of the gap (32% at worst), and mostly too high, where guessing mid-gap is 25% off. Any that it didn't find in the gap (6) count as at its edge. That passed our mark. It gave no value for 2 more. The tests of the method as it's run here weren't blind: the calculation, and our rules for which values count, were refined after results on those cases had been seen, though nothing was fitted to them."}, "values": {"host_band_gap_eV": 8.08, "stable_charges": [4, 3, 2, 1, 0, -2], "further_charges_may_be_stable": true, "transition_levels": [{"charges": "+4/+3", "above_valence_band_eV": 1.15, "below_conduction_band_eV": 6.93}, {"charges": "+3/+2", "above_valence_band_eV": 2.12, "below_conduction_band_eV": 5.96}, {"charges": "+2/+1", "above_valence_band_eV": 2.95, "below_conduction_band_eV": 5.13}, {"charges": "+1/0", "above_valence_band_eV": 6.15, "below_conduction_band_eV": 1.93}, {"charges": "0/-2", "above_valence_band_eV": 7.04, "below_conduction_band_eV": 1.04}], "capture_of_a_carrier": {"charge_before": 2, "captures": "electron", "zero_phonon_line_eV": 5.13, "relaxation_energy_eV": 1.23, "mean_phonon_energy_meV": 98, "huang_rhys_factor": 12.6, "classical_barrier_to_nonradiative_capture_eV": 3.09, "emission_peak_if_radiative_eV": 3.9, "emission_width_at_300_K_eV": 0.83}}}}, "agreement": "The functionals r²SCAN, HSE06 and DD-RSH-CAM agree that this defect can turn positive (a donor level) or negative (an acceptor level), but not on its charges: in r²SCAN and HSE06 it is stable at a charge of +4, +3, +2, +1, 0, −1 and −2; in DD-RSH-CAM at +4, +3, +2, +1, 0 and −2. A level counts here however deep it is, and needn't dope the crystal. Further charges may be stable in DD-RSH-CAM. Of the levels that can be compared, (+4/+3) differs most: r²SCAN, HSE06 and DD-RSH-CAM put it 10%, 7% and 14% of the way up their gaps, and differ by 7% of the gap. These results aren't independent: the hybrids start from r²SCAN's structures and spins, or from each other's, and try no other charge, and r²SCAN takes HSE06's band edges.", "formation_energy_from_the_elements_in_mid_gap": {"about": "The guest comes from its element at 0 K, and any atom that it replaces returns to its own, so no compound limits their chemical potentials. The Fermi level is in the middle of HSE06's gap, and each method has its own lowest charge there. The elements have r²SCAN's structures and magnetic orders in each method, but for weak moments and moves worth under 0.05 eV, and any change that r²SCAN found in a larger supercell is added in each. Unless it's noted otherwise, the r²SCAN and rev-vdW-DF2 values are VASP's, shifted by our DFT code's difference from it on single points in r²SCAN. The HSE06 value comes from the same code and supercells as its levels, with no dispersion forces. The rev-vdW-DF2 value comes from single points in VASP on r²SCAN's structures and spins, at each charge within 0.5 eV of the lowest in r²SCAN. HSE06's and rev-vdW-DF2's formation energies haven't been checked against measurements. HSE06's value rests on elemental Re, and a hybrid is poorly suited to a metal with partly filled d bands. The shift of VASP's values is 0.34 eV downwards.", "r²SCAN": {"program": "VASP, shifted towards our DFT code", "charge": 1, "energy_eV": 5.4}, "HSE06": {"program": "our DFT code", "charge": 1, "energy_eV": 5.09, "by_charge_with_fermi_level_at_valence_band_top_eV": {"+4": -2.0, "+3": -1.58, "+2": -0.2, "+1": 1.94, "0": 6.88, "−1": 12.51, "−2": 18.2}}, "rev-vdW-DF2": {"program": "VASP, shifted towards our DFT code", "charge": 1, "energy_eV": 5.79}, "agreement": {"on_the_sign": "they agree", "spread_eV": 0.7, "spread_as_percent_of_the_mean_size": 13}}, "explaining_quantities": {"about": "These are for the first supercell, and the charges that came out stable, except those whose energy is only an estimate. Each functional relaxes from the last one's structure, and stops once it's predicted to gain under 8 meV more (16 in r²SCAN, after its first step), so distances may be a few hundredths of an Å off its own minimum, or still the last one's. One k-point can split bonds that should be equal, by as much as 6% for a soft centre in a narrow gap, and so a splitting of that size doesn't show a real distortion. A guest's move off its site may be false too. Orbitals are Kohn–Sham ones at the supercell's one k-point, which misses the band edges, and count from that functional's own valence-band top with no correction for the cell's charge, so they aren't transition levels. The nearest atoms needn't all be bonded.", "host_band_edges_on_r²SCAN's_structure_with_the_mean_potentials_aligned": {"r²SCAN": {"valence_band_top_eV": 0.0, "conduction_band_bottom_eV": 5.12}, "HSE06": {"valence_band_top_eV": -0.83, "conduction_band_bottom_eV": 5.42}}, "host_static_permittivity_in_r²SCAN_principal_values": [11.2, 11.2, 11.2], "r²SCAN": {"moments_and_shares": "within VASP's atomic spheres", "nearest_atoms_of_the_replaced_atom_Å": {"O": [1.92, 1.92, 1.92, 1.92, 1.92, 1.92]}, "by_charge": {"+4": {"nearest_atoms_Å": {"O": [1.88, 1.88, 1.88, 1.88, 1.88, 1.89]}, "guest_off_its_site_Å": 0.0, "largest_move_of_a_host_atom_Å": 0.19, "the_cell's_moment_μB": 0, "highest_filled_orbital": {"eV": -0.2, "percent_on_the_guest": 0}, "lowest_empty_orbital": {"eV": 0.98, "percent_on_the_guest": 64}}, "+3": {"nearest_atoms_Å": {"O": [1.92, 1.92, 1.92, 1.92, 1.92, 1.92]}, "guest_off_its_site_Å": 0.0, "largest_move_of_a_host_atom_Å": 0.14, "the_cell's_moment_μB": 1, "moment_on_the_guest_μB": 0.81, "highest_filled_orbital": {"eV": 0.86, "percent_on_the_guest": 63}, "lowest_empty_orbital": {"eV": 1.48, "percent_on_the_guest": 65}}, "+2": {"nearest_atoms_Å": {"O": [1.94, 1.95, 1.98, 1.98, 2.0, 2.0]}, "guest_off_its_site_Å": 0.0, "largest_move_of_a_host_atom_Å": 0.12, "the_cell's_moment_μB": 2, "moment_on_the_guest_μB": 1.64, "highest_filled_orbital": {"eV": 1.38, "percent_on_the_guest": 65}, "lowest_empty_orbital": {"eV": 1.89, "percent_on_the_guest": 68}}, "+1": {"nearest_atoms_Å": {"O": [2.03, 2.03, 2.03, 2.03, 2.03, 2.03]}, "guest_off_its_site_Å": 0.0, "largest_move_of_a_host_atom_Å": 0.12, "the_cell's_moment_μB": 3, "moment_on_the_guest_μB": 2.51, "highest_filled_orbital": {"eV": 1.84, "percent_on_the_guest": 69}, "lowest_empty_orbital": {"eV": 4.3, "percent_on_the_guest": 82}}, "0": {"nearest_atoms_Å": {"O": [2.05, 2.05, 2.11, 2.11, 2.12, 2.12]}, "guest_off_its_site_Å": 0.0, "largest_move_of_a_host_atom_Å": 0.21, "the_cell's_moment_μB": 2, "moment_on_the_guest_μB": 1.72, "highest_filled_orbital": {"eV": 4.12, "percent_on_the_guest": 80}, "lowest_empty_orbital": {"eV": 4.95, "percent_on_the_guest": 79}}, "-1": {"nearest_atoms_Å": {"O": [2.09, 2.09, 2.13, 2.13, 2.15, 2.17]}, "guest_off_its_site_Å": 0.25, "largest_move_of_a_host_atom_Å": 0.43, "the_cell's_moment_μB": 1, "moment_on_the_guest_μB": 0.96, "highest_filled_orbital": {"eV": 3.83, "percent_on_the_guest": 73}, "lowest_empty_orbital": {"eV": 4.81, "percent_on_the_guest": 76}}, "-2": {"nearest_atoms_Å": {"O": [2.12, 2.12, 2.12, 2.22, 2.22, 2.22]}, "guest_off_its_site_Å": 0.35, "largest_move_of_a_host_atom_Å": 0.42, "the_cell's_moment_μB": 0, "highest_filled_orbital": {"eV": 3.95, "percent_on_the_guest": 74}, "lowest_empty_orbital": {"eV": 5.4, "percent_on_the_guest": 1}}}}, "HSE06": {"moments_and_shares": "Hirshfeld's and Voronoi's, in our DFT code", "nearest_atoms_of_the_replaced_atom_Å": {"O": [1.93, 1.93, 1.92, 1.93, 1.93, 1.93]}, "by_charge": {"+4": {"nearest_atoms_Å": {"O": [1.86, 1.86, 1.86, 1.86, 1.86, 1.86]}, "guest_off_its_site_Å": 0.0, "largest_move_of_a_host_atom_Å": 0.19, "the_cell's_moment_μB": 0, "highest_filled_orbital": {"eV": -0.22, "percent_on_the_guest": 0}, "lowest_empty_orbital": {"eV": 2.21, "percent_on_the_guest": 52}}, "+3": {"nearest_atoms_Å": {"O": [1.89, 1.89, 1.9, 1.9, 1.9, 1.9]}, "guest_off_its_site_Å": 0.0, "largest_move_of_a_host_atom_Å": 0.16, "the_cell's_moment_μB": 1, "moment_on_the_guest_μB": 0.71, "highest_filled_orbital": {"eV": 1.0, "percent_on_the_guest": 49}, "lowest_empty_orbital": {"eV": 2.89, "percent_on_the_guest": 55}}, "+2": {"nearest_atoms_Å": {"O": [1.93, 1.93, 1.94, 1.94, 1.99, 1.99]}, "guest_off_its_site_Å": 0.0, "largest_move_of_a_host_atom_Å": 0.12, "the_cell's_moment_μB": 2, "moment_on_the_guest_μB": 1.48, "highest_filled_orbital": {"eV": 1.44, "percent_on_the_guest": 52}, "lowest_empty_orbital": {"eV": 3.29, "percent_on_the_guest": 58}}, "+1": {"nearest_atoms_Å": {"O": [2.01, 2.01, 2.01, 2.01, 2.01, 2.01]}, "guest_off_its_site_Å": 0.0, "largest_move_of_a_host_atom_Å": 0.09, "the_cell's_moment_μB": 3, "moment_on_the_guest_μB": 2.29, "highest_filled_orbital": {"eV": 2.07, "percent_on_the_guest": 57}, "lowest_empty_orbital": {"eV": 5.87, "percent_on_the_guest": 65}}, "0": {"nearest_atoms_Å": {"O": [2.03, 2.03, 2.1, 2.1, 2.1, 2.1]}, "guest_off_its_site_Å": 0.0, "largest_move_of_a_host_atom_Å": 0.19, "the_cell's_moment_μB": 2, "moment_on_the_guest_μB": 1.57, "highest_filled_orbital": {"eV": 4.36, "percent_on_the_guest": 67}, "lowest_empty_orbital": {"eV": 6.48, "percent_on_the_guest": 34}}, "-1": {"nearest_atoms_Å": {"O": [2.08, 2.08, 2.12, 2.12, 2.14, 2.16]}, "guest_off_its_site_Å": 0.24, "largest_move_of_a_host_atom_Å": 0.41, "the_cell's_moment_μB": 1, "moment_on_the_guest_μB": 0.88, "highest_filled_orbital": {"eV": 4.21, "percent_on_the_guest": 58}, "lowest_empty_orbital": {"eV": 6.34, "percent_on_the_guest": 57}}, "-2": {"nearest_atoms_Å": {"O": [2.11, 2.11, 2.11, 2.2, 2.2, 2.2]}, "guest_off_its_site_Å": 0.35, "largest_move_of_a_host_atom_Å": 0.4, "the_cell's_moment_μB": 0, "highest_filled_orbital": {"eV": 4.25, "percent_on_the_guest": 62}, "lowest_empty_orbital": {"eV": 6.56, "percent_on_the_guest": 0}}}}, "DD-RSH-CAM": {"moments_and_shares": "Hirshfeld's and Voronoi's, in our DFT code", "nearest_atoms_of_the_replaced_atom_Å": {"O": [1.92, 1.92, 1.92, 1.92, 1.92, 1.92]}, "by_charge": {"+4": {"nearest_atoms_Å": {"O": [1.84, 1.84, 1.84, 1.84, 1.84, 1.84]}, "guest_off_its_site_Å": 0.0, "largest_move_of_a_host_atom_Å": 0.21, "the_cell's_moment_μB": 0, "highest_filled_orbital": {"eV": -0.22, "percent_on_the_guest": 0}, "lowest_empty_orbital": {"eV": 3.92, "percent_on_the_guest": 54}}, "+3": {"nearest_atoms_Å": {"O": [1.88, 1.88, 1.88, 1.88, 1.88, 1.89]}, "guest_off_its_site_Å": 0.0, "largest_move_of_a_host_atom_Å": 0.17, "the_cell's_moment_μB": 1, "moment_on_the_guest_μB": 0.74, "highest_filled_orbital": {"eV": 0.82, "percent_on_the_guest": 47}, "lowest_empty_orbital": {"eV": 4.61, "percent_on_the_guest": 56}}, "+2": {"nearest_atoms_Å": {"O": [1.91, 1.92, 1.92, 1.92, 1.97, 1.98]}, "guest_off_its_site_Å": 0.0, "largest_move_of_a_host_atom_Å": 0.14, "the_cell's_moment_μB": 2, "moment_on_the_guest_μB": 1.52, "highest_filled_orbital": {"eV": 1.38, "percent_on_the_guest": 51}, "lowest_empty_orbital": {"eV": 5.18, "percent_on_the_guest": 59}}, "+1": {"nearest_atoms_Å": {"O": [2.01, 2.01, 2.01, 2.01, 2.0, 2.01]}, "guest_off_its_site_Å": 0.0, "largest_move_of_a_host_atom_Å": 0.09, "the_cell's_moment_μB": 3, "moment_on_the_guest_μB": 2.35, "highest_filled_orbital": {"eV": 1.88, "percent_on_the_guest": 56}, "lowest_empty_orbital": {"eV": 7.97, "percent_on_the_guest": 62}}, "0": {"nearest_atoms_Å": {"O": [2.03, 2.03, 2.1, 2.1, 2.1, 2.1]}, "guest_off_its_site_Å": 0.0, "largest_move_of_a_host_atom_Å": 0.19, "the_cell's_moment_μB": 2, "moment_on_the_guest_μB": 1.61, "highest_filled_orbital": {"eV": 4.62, "percent_on_the_guest": 68}, "lowest_empty_orbital": {"eV": 8.33, "percent_on_the_guest": 0}}, "-2": {"nearest_atoms_Å": {"O": [2.12, 2.12, 2.12, 2.22, 2.22, 2.22]}, "guest_off_its_site_Å": 0.35, "largest_move_of_a_host_atom_Å": 0.41, "the_cell's_moment_μB": 0, "highest_filled_orbital": {"eV": 4.4, "percent_on_the_guest": 64}, "lowest_empty_orbital": {"eV": 8.36, "percent_on_the_guest": 0}}}}}, "structure": {"host": {"relaxed_in": "r²SCAN", "relaxed_by": "our DFT code", "cell": {"a": 12.01}, "sites": [["Y", "24c", 0.125, 0, 0.25], ["Al", "16a", 0, 0, 0], ["Al", "24d", 0.375, 0, 0.25], ["O", "96h", 0.0307, 0.0504, 0.649]], "starting_structure": "a measured one from the Crystallography Open Database"}, "defect_in_r²SCAN": {"supercell_vectors_Å": [[6.005, 6.005, -6.005], [6.005, 6.005, 6.005], [6.005, -6.005, -6.005]], "the_16_nearest_atoms_from_the_guest_by_charge_Å": {"+4": [["O", 0.38, -0.54, -1.76], ["O", 0.54, 1.76, -0.38], ["O", -1.76, 0.38, -0.54], ["O", 1.76, -0.38, 0.55], ["O", -0.54, -1.76, 0.39], ["O", -0.39, 0.54, 1.77], ["Al", 1.55, 0.04, -3.08], ["Al", 3.09, -1.55, -0.04], ["Al", -0.04, 3.09, -1.55], ["Al", -3.09, 1.55, 0.04], ["Al", 0.04, -3.09, 1.55], ["Al", -1.55, -0.04, 3.09], ["Y", -1.57, -0.02, -3.17], ["Y", 3.17, 1.57, 0.03], ["Y", 0.02, 3.18, 1.57], ["Y", -0.02, -3.18, -1.56]], "+3": [["O", -1.8, 0.39, -0.56], ["O", 1.79, -0.39, 0.56], ["O", 0.39, -0.56, -1.8], ["O", -0.39, 0.56, 1.8], ["O", 0.56, 1.8, -0.39], ["O", -0.56, -1.8, 0.39], ["Al", -0.04, 3.07, -1.54], ["Al", 1.55, 0.04, -3.07], ["Al", 3.08, -1.55, -0.04], ["Al", -3.08, 1.55, 0.04], ["Al", 0.04, -3.08, 1.55], ["Al", -1.55, -0.04, 3.08], ["Y", 3.13, 1.55, 0.03], ["Y", -3.13, -1.55, -0.03], ["Y", 0.03, 3.13, 1.55], ["Y", -1.55, -0.03, -3.13]], "+2": [["O", 0.37, -0.59, -1.81], ["O", -0.37, 0.59, 1.82], ["O", 1.84, -0.39, 0.62], ["O", -1.84, 0.38, -0.62], ["O", 0.61, 1.86, -0.38], ["O", -0.61, -1.86, 0.38], ["Al", 1.53, 0.03, -3.06], ["Al", -1.53, -0.03, 3.06], ["Al", 3.06, -1.54, -0.02], ["Al", -3.07, 1.54, 0.02], ["Al", -0.03, 3.07, -1.53], ["Al", 0.03, -3.07, 1.54], ["Y", 3.1, 1.54, 0.02], ["Y", -3.1, -1.54, -0.02], ["Y", -1.55, -0.02, -3.11], ["Y", 0.02, 3.12, 1.53]], "+1": [["O", 0.37, -0.66, -1.89], ["O", -1.89, 0.37, -0.66], ["O", 1.89, -0.37, 0.66], ["O", 0.66, 1.89, -0.37], ["O", -0.37, 0.66, 1.89], ["O", -0.67, -1.89, 0.37], ["Al", 3.06, -1.52, -0.01], ["Al", -3.06, 1.52, 0.01], ["Al", -0.01, 3.06, -1.52], ["Al", 0.01, -3.06, 1.53], ["Al", 1.53, 0.01, -3.06], ["Al", -1.53, -0.01, 3.06], ["Y", -1.53, -0.02, -3.08], ["Y", 0.02, 3.08, 1.53], ["Y", 1.53, 0.01, 3.08], ["Y", -0.02, -3.08, -1.53]], "0": [["O", -1.89, 0.38, -0.68], ["O", 1.89, -0.38, 0.68], ["O", -0.38, 0.73, 1.95], ["O", 0.38, -0.73, -1.95], ["O", -0.74, -1.94, 0.39], ["O", 0.74, 1.94, -0.39], ["Y", -0.01, -3.0, -1.5], ["Y", 0.02, 3.01, 1.5], ["Y", 1.5, 0.02, 3.04], ["Y", -1.5, -0.02, -3.04], ["Y", -3.04, -1.52, -0.01], ["Y", 3.04, 1.52, 0.01], ["Al", -3.06, 1.52, 0.0], ["Al", 3.06, -1.52, 0.0], ["Al", 0.01, 3.07, -1.52], ["Al", -0.01, -3.07, 1.52]], "-1": [["O", -0.61, -1.87, 0.69], ["O", -1.94, 0.62, -0.47], ["O", 0.73, -0.74, -1.86], ["O", 0.78, 1.97, -0.22], ["O", 1.98, -0.3, 0.79], ["O", -0.3, 0.77, 2.01], ["Y", -1.29, 0.1, -2.61], ["Y", 0.09, -2.85, -1.29], ["Y", -2.86, -1.37, 0.16], ["Al", 1.71, 0.13, -2.97], ["Al", 0.12, 3.17, -1.33], ["Al", 0.15, -3.01, 1.74], ["Al", 3.18, -1.42, 0.17], ["Al", -3.06, 1.69, 0.25], ["Al", -1.4, 0.1, 3.21], ["Y", 3.12, 1.6, 0.17]], "-2": [["O", -1.88, 0.8, -0.59], ["O", -0.59, -1.88, 0.79], ["O", 0.79, -0.59, -1.88], ["O", -0.23, 0.84, 2.04], ["O", 0.84, 2.04, -0.23], ["O", 2.04, -0.23, 0.84], ["Y", -2.64, -1.23, 0.18], ["Y", -1.23, 0.18, -2.64], ["Y", 0.18, -2.64, -1.23], ["Al", 1.78, 0.24, -2.98], ["Al", -2.98, 1.79, 0.25], ["Al", 0.25, -2.98, 1.79], ["Al", 0.19, 3.25, -1.32], ["Al", -1.32, 0.19, 3.25], ["Al", 3.25, -1.32, 0.19], ["Y", 1.68, 0.17, 3.14]]}}}, "notes": {"on all the methods": ["Charges from +4 to −2 were calculated, in a supercell of 80 atoms whose images lie 10.4 Å apart. There, at one mean-value k-point, away from Γ, VASP relaxed 112 defect structures with PBEsol, and then, with r²SCAN, the best at each charge that the defect held. A relaxation stops, often at its first step in the second functional, once it is predicted to gain under 4 meV more in the first or 8 meV in the second (16 after its first step), and that gain is counted. One that runs out of steps may have up to 50 meV left. The size correction (after Kumagai and Oba) uses a static permittivity of 11.2. Of the structures in PBEsol, 36 began from random distortions on the reported site, at charges of +4, +3, +2, +1, 0, −1 and −2. Where PBEsol left other forms near the best there, the lowest few were relaxed in r²SCAN too. Last, six in PBEsol began from the best structure of a nearby charge. That stage found no clearly lower state that is counted. Each of two sites of Al had its own search through the charges. The numbers here are for the site Al1, on which the defect costs least in r²SCAN, to within 0.05 eV, at a charge of 0.", "The levels on the other site are only for information, and are from r²SCAN's energies in the first supercell, counted from HSE06's valence-band top. On Al2 it costs 2.16 eV more in mid-gap, and has (+4/+3) at 1.08 eV; (+3/+2) at 1.70 eV; (+2/+1) at 3.19 eV; (+1/0) at 4.37 eV; (0/−1) at 4.90 eV; (−1/−2) at 5.72 eV.", "Only the nearest neighbours are listed, so longer bonds may be left out.", "An element's sites are numbered in the order in which the structure lists them.", "Every value leaves out spin–orbit coupling, which in r²SCAN hardly changes the host's gap. It is strong in the 5d shell of Re, so any level or spin that involves that shell is less sure.", "The host was relaxed with its symmetry kept. On a coarser k-mesh that both codes took, VASP's gap with the supercell's PAW files differs from our DFT code's in HSE06 by +0.012 eV (+0.2%).", "DD-RSH-CAM's share of exact exchange comes from the electronic permittivity in r²SCAN, and wasn't made self-consistent. Fitted to the screening in the random-phase approximation on r²SCAN's bands, its inverse range is 1.45 Å⁻¹.", "The search can still miss a lower structure. In 91 settled defects of a random sample, twelve further random starting structures at each charge that they held lowered the least energy at some Fermi level by over 0.1 eV in 11, in r²SCAN's first supercell. The median of those falls was 0.4 eV (17% of the gap), and the largest 1.9 eV. Counting unstable charges too, 27 of 424 states fell by over 0.1 eV. This record's values include no such further random structures.", "To scale any error here, 0.1 eV is 1.6% of this crystal's gap in HSE06. The tests and other runs of ours that the methods' notes cite mostly used earlier builds of the programs."], "on r²SCAN": ["Aligned by the mean electrostatic potential, HSE06's valence-band top lies 0.83 eV below r²SCAN's, and its conduction-band bottom 0.31 eV above r²SCAN's, whose gap is 5.12 eV with the supercell's settings. Unless it is said below, a deep level stays put while those edges move, so its depth changes by that edge's shift.", "With r²SCAN, VASP also relaxed the states that are stable or nearly so in a larger supercell, of 160 atoms whose images lie 12.0 Å apart, and corrected them likewise. That changed their energies by +0.03 eV at +4, +0.02 eV at +3, +0.02 eV at +2, −0.01 eV at +1, −0.01 eV at 0, −0.02 eV at −1 and 0.00 eV at −2. The results include those changes, while the structures and the relaxation that follows a capture are the first cell's. Any other charge takes the change of the nearest one that was repeated. Counting from the valence-band top, the first cell alone gave (+4/+3) at 0.66 eV; (+3/+2) at 1.48 eV; (+2/+1) at 2.23 eV; (+1/0) at 4.92 eV; (0/−1) at 5.48 eV; (−1/−2) at 5.63 eV.", "At a charge of +4, it has 6 O at 1.88 Å, where Al had 6 O at 1.92 Å. At a charge of +3, with one unpaired electron and 81% of the atoms' spin on one Re, it has 6 O at 1.92 Å, where Al had 6 O at 1.92 Å. At a charge of +2, with two unpaired electrons and 83% of the atoms' spin on one Re, it has 6 O at 1.94 to 2.00 Å, where Al had 6 O at 1.92 Å. At a charge of +1, with three unpaired electrons and 85% of the atoms' spin on one Re, it has 6 O at 2.03 Å, where Al had 6 O at 1.92 Å. At a charge of 0, with two unpaired electrons and 88% of the atoms' spin on one Re, it has 6 O at 2.05 to 2.12 Å, where Al had 6 O at 1.92 Å.", "At a charge of +2 the defect can capture an electron from the conduction-band bottom, which frees 4.05 eV. The atoms then move, by 1.2 amu^½ Å in mass-weighted distance, and give 0.96 eV to phonons, so the emission peaks at 3.09 eV. Of that relaxation, 0.43 eV is the correction for the cell's size, mostly for the ions' polarisation beyond it. The motion and its forces are only those within the cell. By the forces that set off that motion, the phonons' mean energy is 89 meV, and so the Huang–Rhys factor is 11. That makes the band 0.69 eV wide at half its height in the cold, and 0.71 eV at 300 K. The two states' parabolas cross 2.5 eV up, which is the classical barrier to capture without light. Any error in HSE06's gap passes into these energies. Stiff modes rule the phonons' mean energy, so the Huang–Rhys factor is a lower bound. This isn't the light of a transition within Re's own d or f shells, which wasn't calculated. The electron is taken from its band's edge, though by this method it first traps itself in this crystal, by perhaps 0.25 eV, which would lower the zero-phonon line by as much. In our tests of an earlier version of this method in GaN, emission peaks were 0.15 to 0.9 eV too low, or 4 to 26% of its gap.", "Where Re has a partly filled d or f shell, its levels are less sure, since r²SCAN misplaces such a shell.", "O₂ is taken as no richer than at 1000 K and 1 bar, and all else is at 0 K. With the Fermi level less than 2.41 eV above the valence-band top its energy is below zero, so it would form until it had pushed the Fermi level back.", "The size correction reaches 3.1 eV in the first supercell, so the energy at a charge of +4 and +3 is less sure. The level (+4/+3) lies inside r²SCAN's own valence band, and would leave the gap if it moved with that edge to HSE06's. By this method, the last hole at a charge of +4 is bound hardly more deeply, if at all, than one that traps itself in the perfect crystal, which gains 0.66 eV with its self-interaction avoided. So it may belong or pass to the host, and that charge may not be stable. The charge −1 is stable by only 0.09 eV, which is within this method's error, so it may not be stable at all. Its structure at a charge of −1 and −2 isn't described here, and may differ by bonds that are broken or made. HSE06 often makes so wide a gap too narrow, by a few tenths of an eV or, in the widest, by over 2 eV, so levels may lie further from one edge or both than is given, and one just inside the true gap may be missed. The edges' error also passes into the formation energies of charged states, and of those with a shallow or localised carrier.", "The chemical potentials rest on energies at 0 K in r²SCAN, by our DFT code, of the elements, the host and any competing phases, each relaxed within its symmetry and searched for lower magnetic states in small cells. Those phases were picked from lists of known and predicted crystals by earlier calculations and learned potentials' estimates, so one may have been missed. Unmeasured cells that seem to be only the host with a little of the guest weren't counted.", "The potentials depend on a compound of which our lists have no measured structure. If it isn't really so stable, the defect would usually cost less."], "on HSE06": ["Our DFT code then relaxed the perfect cell and seven of the defect's structures in HSE06, on the same lattice. The perfect cell's atoms moved by up to 0.01 Å, which gained 0.02 eV, and the defect's structures were given the same moves beforehand. The valence-band top and the gap of 6.28 eV are HSE06's by our DFT code for the crystal's own cell, whose atoms were relaxed likewise, but on a k-mesh and with its symmetry kept. That widened the gap by 0.03 eV.", "At each structure's end our DFT code searched for a lower electronic state, with the net spin free. The atoms were held in that search, so it can miss a state that is lower only once they have moved. For the states that count it found none more than 0.03 eV lower.", "With r²SCAN, VASP also relaxed the states that are stable or nearly so in a larger supercell, of 160 atoms whose images lie 12.0 Å apart, and corrected them likewise. That changed their energies by +0.03 eV at +4, +0.02 eV at +3, +0.02 eV at +2, −0.01 eV at +1, −0.01 eV at 0, −0.02 eV at −1 and 0.00 eV at −2. HSE06 wasn't run in that cell, and its energies at those charges are given the same changes. Any other charge takes the change of the nearest one that was repeated.", "As the Fermi level rises through the gap, the defect's charge goes from +4 to +3, then +2, then +1, then 0, then −1, then −2. (+4/+3) lies 0.41 eV above the valence-band top and 5.87 eV below the conduction-band bottom. (+3/+2) lies 1.38 eV above the valence-band top and 4.90 eV below the conduction-band bottom. (+2/+1) lies 2.14 eV above the valence-band top and 4.14 eV below the conduction-band bottom. (+1/0) lies 4.93 eV above the valence-band top and 1.35 eV below the conduction-band bottom. (0/−1) lies 5.64 eV above the valence-band top and 0.65 eV below the conduction-band bottom. (−1/−2) lies 5.69 eV above the valence-band top and 0.60 eV below the conduction-band bottom.", "Counting from the valence-band top, the study from r²SCAN's energies, in HSE06's gap of 6.25 eV on r²SCAN's structure, has (+4/+3) at 0.65 eV; (+3/+2) at 1.48 eV; (+2/+1) at 2.20 eV; (+1/0) at 4.91 eV; (0/−1) at 5.47 eV; (−1/−2) at 5.66 eV.", "At a charge of +4, it has 6 O at 1.86 Å, where Al had 6 O at 1.93 Å. At a charge of +3, with one unpaired electron and 71% of the atoms' spin on one Re, it has 6 O at 1.90 Å, where Al had 6 O at 1.93 Å. At a charge of +2, with two unpaired electrons and 74% of the atoms' spin on one Re, it has 6 O at 1.93 to 1.99 Å, where Al had 6 O at 1.93 Å. At a charge of +1, with three unpaired electrons and 76% of the atoms' spin on one Re, it has 6 O at 2.01 Å, where Al had 6 O at 1.93 Å. At a charge of 0, with two unpaired electrons and 79% of the atoms' spin on one Re, it has 6 O at 2.03 to 2.10 Å, where Al had 6 O at 1.93 Å.", "The defect's own relaxation in HSE06 gained 0.12 eV at +4, 0.09 eV at +3, 0.08 eV at +2, 0.06 eV at +1, 0.02 eV at 0, 0.03 eV at −1 and 0.02 eV at −2.", "At a charge of +2 the defect can capture an electron from the conduction-band bottom, which frees 4.14 eV. The atoms then move, by 1.2 amu^½ Å in mass-weighted distance, and give 1.02 eV to phonons, so the emission peaks at 3.12 eV. Of that relaxation, 0.44 eV is the correction for the cell's size, mostly for the ions' polarisation beyond it. The motion and its forces are only those within the cell. By the forces that set off that motion, the phonons' mean energy is 92 meV, and so the Huang–Rhys factor is 11. That makes the band 0.72 eV wide at half its height in the cold, and 0.74 eV at 300 K. The two states' parabolas cross 2.4 eV up, which is the classical barrier to capture without light. Any error in HSE06's gap passes into these energies. Stiff modes rule the phonons' mean energy, so the Huang–Rhys factor is a lower bound. This isn't the light of a transition within Re's own d or f shells, which wasn't calculated. This hybrid's light, as it's calculated here, wasn't checked against measurement.", "Where Re has a partly filled d or f shell, its levels are less sure, since its starting structures and spins come from semilocal functionals, and a hybrid too can misplace such a shell.", "The charge −1 is stable by only 0.03 eV, which is within this method's error, so it may not be stable at all. In the study in r²SCAN, the last hole at a charge of +4 is bound hardly more deeply, if at all, than one that traps itself in the perfect crystal, which gains 0.66 eV with its self-interaction avoided. So it may belong or pass to the host, and that charge may not be stable. HSE06 often makes so wide a gap too narrow, by a few tenths of an eV or, in the widest, by over 2 eV, so levels may lie further from one edge or both than is given, and one just inside the true gap may be missed."], "on DD-RSH-CAM": ["Our DFT code then relaxed the perfect cell and seven of the defect's structures in DD-RSH-CAM, on the same lattice. The perfect cell's atoms moved by up to 0.02 Å, which gained 0.08 eV, and the defect's structures were given the same moves beforehand. The valence-band top and the gap of 8.08 eV are DD-RSH-CAM's by our DFT code for the crystal's own cell, whose atoms were relaxed likewise, but on a k-mesh and with its symmetry kept. That widened the gap by 0.01 eV. DD-RSH-CAM's share of exact exchange falls from 100% at short range to 29% at long range, which is the inverse of the crystal's electronic permittivity, and is half way between at 0.3 Å.", "At each structure's end our DFT code searched for a lower electronic state, with the net spin free. The atoms were held in that search, so it can miss a state that is lower only once they have moved. For the states that count it found none more than 0.03 eV lower.", "With r²SCAN, VASP also relaxed the states that are stable or nearly so in a larger supercell, of 160 atoms whose images lie 12.0 Å apart, and corrected them likewise. That changed their energies by +0.03 eV at +4, +0.02 eV at +3, +0.02 eV at +2, −0.01 eV at +1, −0.01 eV at 0, −0.02 eV at −1 and 0.00 eV at −2. DD-RSH-CAM wasn't run in that cell, and its energies at those charges are given the same changes. Any other charge takes the change of the nearest one that was repeated.", "As the Fermi level rises through the gap, the defect's charge goes from +4 to +3, then +2, then +1, then 0, then −2. (+4/+3) lies 1.15 eV above the valence-band top and 6.93 eV below the conduction-band bottom. (+3/+2) lies 2.12 eV above the valence-band top and 5.96 eV below the conduction-band bottom. (+2/+1) lies 2.95 eV above the valence-band top and 5.13 eV below the conduction-band bottom. (+1/0) lies 6.15 eV above the valence-band top and 1.93 eV below the conduction-band bottom. (0/−2) lies 7.04 eV above the valence-band top and 1.04 eV below the conduction-band bottom. It takes more than one electron at once, but there the charge −1 lies 0.03 eV higher, so near that a negative U isn't shown.", "Counting from the valence-band top, the study from r²SCAN's energies, in HSE06's gap of 6.3 eV, has (+4/+3) at 0.65 eV; (+3/+2) at 1.48 eV; (+2/+1) at 2.20 eV; (+1/0) at 4.91 eV; (0/−1) at 5.47 eV; (−1/−2) at 5.66 eV. That puts (+4/+3) 5.60 eV, (+3/+2) 4.77 eV, (+2/+1) 4.05 eV, (+1/0) 1.34 eV, (0/−1) 0.78 eV and (−1/−2) 0.60 eV below HSE06's conduction-band bottom.", "At a charge of +4, it has 6 O at 1.84 Å, where Al had 6 O at 1.92 Å. At a charge of +3, with one unpaired electron and 74% of the atoms' spin on one Re, it has 6 O at 1.88 Å, where Al had 6 O at 1.92 Å. At a charge of +2, with two unpaired electrons and 76% of the atoms' spin on one Re, it has 6 O at 1.91 to 1.98 Å, where Al had 6 O at 1.92 Å. At a charge of +1, with three unpaired electrons and 79% of the atoms' spin on one Re, it has 6 O at 2.01 Å, where Al had 6 O at 1.92 Å. At a charge of 0, with two unpaired electrons and 81% of the atoms' spin on one Re, it has 6 O at 2.03 to 2.10 Å, where Al had 6 O at 1.92 Å.", "The defect's own relaxation in DD-RSH-CAM gained 0.29 eV at +4, 0.19 eV at +3, 0.13 eV at +2, 0.07 eV at +1, 0.03 eV at 0, 0.07 eV at −1 and 0.04 eV at −2.", "At a charge of +2 the defect can capture an electron from the conduction-band bottom, which frees 5.13 eV. The atoms then move, by 1.4 amu^½ Å in mass-weighted distance, and give 1.23 eV to phonons, so the emission peaks at 3.90 eV. Of that relaxation, 0.44 eV is the correction for the cell's size, mostly for the ions' polarisation beyond it. The motion and its forces are only those within the cell. By the forces that set off that motion, the phonons' mean energy is 98 meV, and so the Huang–Rhys factor is 13. That makes the band 0.82 eV wide at half its height in the cold, and 0.83 eV at 300 K. The two states' parabolas cross 3.1 eV up, which is the classical barrier to capture without light. Any error in DD-RSH-CAM's gap passes into these energies. Stiff modes rule the phonons' mean energy, so the Huang–Rhys factor is a lower bound. This isn't the light of a transition within Re's own d or f shells, which wasn't calculated. This hybrid's light, as it's calculated here, wasn't checked against measurement.", "Where Re has a partly filled d or f shell, its levels are less sure, since its starting structures and spins come from semilocal functionals, and a hybrid too can misplace such a shell.", "In the study in r²SCAN, the last hole at a charge of +4 is bound hardly more deeply, if at all, than one that traps itself in the perfect crystal, which gains 0.66 eV with its self-interaction avoided. So it may belong or pass to the host, and that charge may not be stable. In our tests on oxides of Zn, Cd or main-group metals, DD-RSH-CAM's gap was usually wider than the measured one, in nine of them by 0.7 eV on average. So this gap may be too wide, and levels may lie nearer one edge or both than is given."]}, "run_times": ["HSE06 single point, with a search for lower states, in our DFT code, 2 runs (80 atoms): 205 to 375 s each on 8 vCPUs (AMD EPYC, Intel Xeon).", "HSE06 relaxation, with a search for lower states, in our DFT code, 8 runs (80 atoms): 130 to 4,058 s each on 8 vCPUs (AMD EPYC, Intel Xeon).", "HSE06 band edges of the host in our DFT code (80 atoms): 66 s on 16 vCPUs (AMD EPYC).", "HSE06 relaxation of the host's own cell in our DFT code (80 atoms): 94 s on 8 vCPUs (AMD EPYC).", "HSE06 band edges of the host in our DFT code (80 atoms): 434 s on 8 vCPUs (Intel Xeon).", "DD-RSH-CAM single point, with a search for lower states, in our DFT code, 2 runs (80 atoms): 325 to 555 s each on 8 vCPUs (AMD EPYC, Intel Xeon).", "DD-RSH-CAM relaxation, with a search for lower states, in our DFT code, 8 runs (80 atoms): 237 to 7,931 s each on 8 vCPUs (AMD EPYC, Intel Xeon).", "DD-RSH-CAM band edges of the host in our DFT code (80 atoms): 80 s on 16 vCPUs (AMD EPYC).", "DD-RSH-CAM relaxation of the host's own cell in our DFT code (80 atoms): 570 s on 8 vCPUs (Intel Xeon).", "DD-RSH-CAM band edges of the host in our DFT code (80 atoms): 540 s on 8 vCPUs (Intel Xeon).", "HSE06 single point of a reference in our DFT code, 2 runs (1 to 2 atoms): 11 to 48 s each on 8 vCPUs (AMD EPYC).", "r²SCAN single point, with a search for lower states, in our DFT code, 8 runs (80 atoms): 51 to 486 s each on 8 vCPUs (AMD EPYC, Intel Xeon).", "r²SCAN single point of a reference in our DFT code, 2 runs (1 to 2 atoms): 3 to 6 s each on 8 vCPUs (AMD EPYC).", "G₀W₀ of the host in our DFT code (80 atoms): 156 s on 16 vCPUs (Intel Xeon).", "G₀W₀ of a doped supercell in our DFT code, 2 runs (80 atoms): 95 s each on 16 vCPUs (Intel Xeon)."]}